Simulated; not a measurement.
{"formula": "SiSe2F5", "space_group": "C2/m", "property": "relaxed structure and formation energy", "method": {"name": "r²SCAN+rVV10", "program": "dft", "known_error": "On crystals of molecules or chains in our tests, it missed measured formation enthalpies by 0.07 eV per atom and volumes by 3% on average; but in 131 F-rich crystals, r²SCAN+rVV10, mostly without a U, made every volume smaller than the measured one, by 6% on average. Its competing phases and elements may have used any of our builds. Put on one zero, their energies agreed within 0.13 meV per atom in nine of ten, but about one magnetic run in fifty ended in another state."}, "notes": ["The hull is built from a list of measured and predicted phases of these elements, in the same method. Most of those were relaxed by a learned potential and then loosely by DFT, which in a few left the potential's cell as it was.", "The states at the Fermi level are averaged over about 0.1 eV.", "A label such as F1 counts that element's sites, in the structure's order.", "The formation energy is relative to diamond Si, trigonal Se and F₂ molecules.", "Our list of phases has no other structure of this formula, so none was compared."], "caution": "Some of these results are doubtful; see the notes after them.", "values": {"formation_energy_eV_per_atom": -2.356, "energy_above_hull_meV_per_atom": 56, "cohesive_energy_eV_per_atom": 4.19, "band_gap_eV": 0.0, "states_at_fermi_level_per_eV_per_atom": 0.11, "unenhanced_sommerfeld_coefficient_mJ_per_K2_per_mol_of_atoms": 0.25, "density_g_per_cm3": 3.76, "volume_Å3_per_atom": 15.5, "magnetic_order": "none", "dimensions_of_bonding": 1, "is_polar": false, "nearest_neighbours_Å": {"Si–F": 1.65, "Se–Se": 2.35}, "neighbours": {"Si": "6 F (2 at 1.65, 2 at 1.67 and 2 at 1.76 Å) [SiF₆ octahedron]", "Se": "2 Se at 2.35 Å (97° apart)", "F1": "2 Si at 1.76 Å (180° apart)", "F2": "1 Si at 1.67 Å", "F3": "1 Si at 1.65 Å"}, "shortest_distances_of_other_pairs_Å": {"Si–Si": 3.52}, "lowest_mixture_of_other_formulas": [{"formula": "SiF4", "space_group": "I-43m", "share_of_atoms": 0.625, "formation_energy_eV_per_atom": -3.401, "structure_is_from": "the Materials Project"}, {"formula": "Se", "share_of_atoms": 0.219}, {"formula": "SeF4", "space_group": "P2_12_12_1", "share_of_atoms": 0.156, "formation_energy_eV_per_atom": -1.834, "structure_is_from": "the Materials Project"}], "energy_above_that_mixture_meV_per_atom": 56}, "structure": {"cell": {"a": 13.624, "b": 3.516, "c": 5.2, "beta": 95.26}, "sites": [["Si", "2a", 0, 0, 0], ["Se", "4i", 0.3073, 0, 0.5173], ["F", "2b", 0, 0.5, 0], ["F", "4i", 0.0548, 0, 0.2999], ["F", "4i", 0.1091, 0, 0.886]], "relaxed_in": "r²SCAN+rVV10", "before_relaxation": {"source": "a calculated one from the Alexandria database", "space_group": "P-1", "cell": {"a": 3.57, "b": 5.675, "c": 6.929, "alpha": 93.78, "beta": 103.02, "gamma": 92.35}, "sites": [["Si", "1a", 0, 0, 0], ["Se", "2i", 0.3028, 0.5399, 0.6144], ["F", "1d", 0.5, 0, 0], ["F", "2i", 0.0695, 0.2777, 0.1165], ["F", "2i", 0.0894, 0.8852, 0.2191]]}}, "notes_on_the_results": {"notes": ["DFT reaches this structure both by itself and after a learned potential has taken the relaxation's first steps. No distortion of lower symmetry was looked for, except any that an order of spins or orbitals brings, so the crystal may be unstable against one.", "The crystal's relaxation began in space group P-1 with 8 atoms in the primitive cell, and ended within 0.03 Å of the higher symmetry of space group C2/m.", "Through its 6 F, Si shares corners with 2 Si (Si–F–Si 180°). That count leaves out Se.", "The strongest bonds, judged by their lengths, form chains, and the shortest contact between those is F–F at 2.67 Å.", "No moments survive from a start with parallel spins.", "In our runs, under 1% of the halogen-rich crystals that began from a measured structure were metals without moments. So the real crystal may distort, split its valences or take moments, and have a gap, though HSE06 seldom opened one in such a metal's own structure."]}, "run_times": {"relaxation_and_ground_state": ["The learned potential PET-MAD, first guess at the structure, which DFT may not use (8 atoms): 15 s on 4 vCPUs (AMD EPYC).", "r²SCAN+rVV10 single point, 3 runs (8 atoms): from 11 s (160 k-points, light settings) to 15 s (72 k-points, spin-polarised) on 4 vCPUs (AMD EPYC), summing to 39 s.", "r²SCAN+rVV10 single point (8 atoms, 160 k-points, spin-polarised, light settings): 6 s on 16 vCPUs (AMD EPYC).", "r²SCAN+rVV10 relaxation, 5 runs (8 atoms): from 8 s (128 k-points, 4 steps) to 38 s (720 k-points, 7 steps) on 16 vCPUs (AMD EPYC), summing to 86 s.", "r²SCAN+rVV10 single point with band energies (8 atoms, 400 k-points, bands at 889 k-points): 14 s on 16 vCPUs (AMD EPYC).", "Together these used 32 vCPU-minutes."]}}